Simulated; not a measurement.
{"material": "amorphous P₀.₉Ta₀.₁O₂.₅ on GaN", "family": "amorphous insulators on GaN and silicon carbide", "design": {"channel": "GaN", "host": "P", "guest": "Ta", "share": 0.1, "nitrogen": 0}, "what": "one periodic stack of amorphous P₀.₉Ta₀.₁O₂.₅ and GaN(0001), with two interfaces", "formula": "Ga120Ta3H18N120O89P29", "method": "Quenched from the melt with the learned potential PET-MAD, and partly relaxed in r²SCAN with the channel's inner planes held. The barriers use this stack's line-up, HSE06 edges for the channel, and dielectric-dependent PBE0 edges for the vibrating glass. The channel is two mirrored halves, whose backs are capped with hydrogen and face each other across a gap.", "check_against_measurements": {"summary": "Barriers for holes were compared with 18 photoemission values from three groups, mostly of simple oxides on GaN. A change of insulator within one group's values was 0.63 eV off, against 1.03 eV for predicting no change, but among the metal oxides alone it was hardly better than predicting no change. Barriers for electrons failed the same check (1.6 eV off, no better than no change), and oxynitrides, the interface's own dipole and the other properties are unchecked.", "properties": {"barrier for holes": {"bar": "missed, with an error in a change of 0.63 eV, where 0.5 was allowed and predicting no change gives 1.03", "least_change_taken_as_resolved": "0.65 eV"}}, "failed": {"barrier for electrons": "an error in a change of 1.63 eV, against a bar of 0.50 and 1.60 for predicting no change"}}, "known_limit": "Against 12 measured cases on GaN and SiC, ten of this method's conduction edges were within about 0.8 eV, as often high as low. MgO's was about 3 eV too low, and that of an oxide of Al and Ti 1.5 eV too high. So a change in the barrier for electrons between insulators was no better than predicting none.", "caveats": ["By our own rule, a cell is partly crystallised if its cations' strongest Bragg peak is over half a perfect crystal's. Glassy ones have 0.15 to 0.4 of it, and some lie between.", "The hybrid's gaps of these glasses can miss those of real films by about 2 eV either way. Silica's is 9.9 eV against a measured 8.9 (Afanas'ev and Stesmans, 2000), and MgO's barriers on GaN are 2.3 eV for holes and 0.1 for electrons, against a measured 1.2 and 2.8 (Supardan and colleagues, 2019)."], "quench_ps": 13.8, "partly_crystallised": false, "strongest_bragg_peak_of_the_cations": 0.221, "barriers_ev": {"electrons": 3.755, "holes": 1.498}, "r2scan_gap_at_one_k_point_ev": 0.692, "largest_force_left_ev_angstrom": 0.189, "structure_from_learned_potential": {"lattice_angstrom": [[9.567, 5.524, 0.0], [-9.567, 5.524, 0.0], [0.0, 0.0, 47.75]], "sites_fractional": [["Ga", 0.9971, 0.4932, 0.5886], ["Ga", 0.1614, 0.8218, 0.588], ["Ga", 0.0017, 0.0, 0.5865], ["Ga", 0.1648, 0.3305, 0.5854], ["Ga", 0.3274, 0.6591, 0.5858], ["Ga", 0.3296, 0.1615, 0.5853], ["Ga", 0.5007, 0.5005, 0.5875], ["Ga", 0.6635, 0.8358, 0.5865], ["Ga", 0.4868, 0.9943, 0.587], ["Ga", 0.6688, 0.3267, 0.5882], ["Ga", 0.8328, 0.6677, 0.5904], ["Ga", 0.8324, 0.1627, 0.5846], ["N", 0.1591, 0.6559, 0.5735], ["N", 0.3231, 0.9945, 0.5726], ["N", 0.1651, 0.166, 0.5728], ["N", 0.3335, 0.4953, 0.5739], ["N", 0.4938, 0.8301, 0.574], ["N", 0.5018, 0.3314, 0.5759], ["N", 0.6658, 0.6683, 0.5746], ["N", 0.8343, 0.9968, 0.5736], ["N", 0.6637, 0.1598, 0.5735], ["N", 0.8319, 0.4994, 0.5764], ["N", 0.9963, 0.8313, 0.5743], ["N", 0.9984, 0.3315, 0.5725], ["Ga", 0.1652, 0.6653, 0.533], ["Ga", 0.3317, 0.9986, 0.5326], ["Ga", 0.1661, 0.1663, 0.5324], ["Ga", 0.3337, 0.4995, 0.5329], ["Ga", 0.4993, 0.8334, 0.5331], ["Ga", 0.5008, 0.3333, 0.5337], ["Ga", 0.6674, 0.6673, 0.5336], ["Ga", 0.8339, 0.9994, 0.5327], ["Ga", 0.6661, 0.1659, 0.5329], ["Ga", 0.8338, 0.5007, 0.5343], ["Ga", 0.9994, 0.8326, 0.5336], ["Ga", 0.0001, 0.3341, 0.5324], ["N", 0.0, 0.5, 0.5198], ["N", 0.1667, 0.8333, 0.5198], ["N", 0.0, 0.0, 0.5198], ["N", 0.1667, 0.3333, 0.5198], ["N", 0.3333, 0.6667, 0.5198], ["N", 0.3333, 0.1667, 0.5198], ["N", 0.5, 0.5, 0.5198], ["N", 0.6667, 0.8333, 0.5198], ["N", 0.5, 0.0, 0.5198], ["N", 0.6667, 0.3333, 0.5198], ["N", 0.8333, 0.6667, 0.5198], ["N", 0.8333, 0.1667, 0.5198], ["Ga", 0.0, 0.5, 0.4788], ["Ga", 0.1667, 0.8333, 0.4788], ["Ga", 0.0, 0.0, 0.4788], ["Ga", 0.1667, 0.3333, 0.4788], ["Ga", 0.3333, 0.6667, 0.4788], ["Ga", 0.3333, 0.1667, 0.4788], ["Ga", 0.5, 0.5, 0.4788], ["Ga", 0.6667, 0.8333, 0.4788], ["Ga", 0.5, 0.0, 0.4788], ["Ga", 0.6667, 0.3333, 0.4788], ["Ga", 0.8333, 0.6667, 0.4788], ["Ga", 0.8333, 0.1667, 0.4788], ["N", 0.1667, 0.6667, 0.4654], ["N", 0.3333, 1.0, 0.4654], ["N", 0.1667, 0.1667, 0.4654], ["N", 0.3333, 0.5, 0.4654], ["N", 0.5, 0.8333, 0.4654], ["N", 0.5, 0.3333, 0.4654], ["N", 0.6667, 0.6667, 0.4654], ["N", 0.8333, 1.0, 0.4654], ["N", 0.6667, 0.1667, 0.4654], ["N", 0.8333, 0.5, 0.4654], ["N", 0.0, 0.8333, 0.4654], ["N", 1.0, 0.3333, 0.4654], ["Ga", 0.1667, 0.6667, 0.4244], ["Ga", 0.3333, 1.0, 0.4244], ["Ga", 0.1667, 0.1667, 0.4244], ["Ga", 0.3333, 0.5, 0.4244], ["Ga", 0.5, 0.8333, 0.4244], ["Ga", 0.5, 0.3333, 0.4244], ["Ga", 0.6667, 0.6667, 0.4244], ["Ga", 0.8333, 1.0, 0.4244], ["Ga", 0.6667, 0.1667, 0.4244], ["Ga", 0.8333, 0.5, 0.4244], ["Ga", 0.0, 0.8333, 0.4244], ["Ga", 1.0, 0.3333, 0.4244], ["N", 0.0, 0.5, 0.411], ["N", 0.1667, 0.8333, 0.411], ["N", 0.0, 0.0, 0.411], ["N", 0.1667, 0.3333, 0.411], ["N", 0.3333, 0.6667, 0.411], ["N", 0.3333, 0.1667, 0.411], ["N", 0.5, 0.5, 0.411], ["N", 0.6667, 0.8333, 0.411], ["N", 0.5, 0.0, 0.411], ["N", 0.6667, 0.3333, 0.411], ["N", 0.8333, 0.6667, 0.411], ["N", 0.8333, 0.1667, 0.411], ["Ga", 0.0, 0.5, 0.37], ["Ga", 0.1667, 0.8333, 0.37], ["Ga", 0.0, 0.0, 0.37], ["Ga", 0.1667, 0.3333, 0.37], ["Ga", 0.3333, 0.6667, 0.37], ["Ga", 0.3333, 0.1667, 0.37], ["Ga", 0.5, 0.5, 0.37], ["Ga", 0.6667, 0.8333, 0.37], ["Ga", 0.5, 0.0, 0.37], ["Ga", 0.6667, 0.3333, 0.37], ["Ga", 0.8333, 0.6667, 0.37], ["Ga", 0.8333, 0.1667, 0.37], ["N", 0.1667, 0.6667, 0.3566], ["N", 0.3333, 1.0, 0.3566], ["N", 0.1667, 0.1667, 0.3566], ["N", 0.3333, 0.5, 0.3566], ["N", 0.5, 0.8333, 0.3566], ["N", 0.5, 0.3333, 0.3566], ["N", 0.6667, 0.6667, 0.3566], ["N", 0.8333, 1.0, 0.3566], ["N", 0.6667, 0.1667, 0.3566], ["N", 0.8333, 0.5, 0.3566], ["N", 0.0, 0.8333, 0.3566], ["N", 1.0, 0.3333, 0.3566], ["H", 0.3333, 1.0, 0.3353], ["H", 0.1667, 0.1667, 0.3353], ["H", 0.3333, 0.5, 0.3353], ["H", 0.5, 0.8333, 0.3353], ["H", 0.6667, 0.6667, 0.3353], ["H", 0.6667, 0.1667, 0.3353], ["H", 0.8333, 0.5, 0.3353], ["H", 0.0, 0.8333, 0.3353], ["H", 1.0, 0.3333, 0.3353], ["Ga", 0.0002, 0.5008, 0.001], ["Ga", 0.1736, 0.8388, 0.9995], ["Ga", 0.004, 0.0039, 0.9993], ["Ga", 0.168, 0.3347, 0.0006], ["Ga", 0.332, 0.6628, 0.9995], ["Ga", 0.3347, 0.1664, 0.002], ["Ga", 0.5044, 0.4985, 0.0012], ["Ga", 0.6648, 0.8299, 0.0012], ["Ga", 0.5095, 0.0043, 0.997], ["Ga", 0.6734, 0.3344, 0.9997], ["Ga", 0.8339, 0.6691, 0.0008], ["Ga", 0.8279, 0.158, 0.9992], ["N", 0.1676, 0.6682, 0.0124], ["N", 0.3382, 0.0005, 0.0143], ["N", 0.1674, 0.1691, 0.0137], ["N", 0.3373, 0.5002, 0.0135], ["N", 0.4946, 0.8297, 0.0127], ["N", 0.505, 0.3311, 0.0134], ["N", 0.6676, 0.6648, 0.0145], ["N", 0.8355, 0.9964, 0.0136], ["N", 0.6701, 0.1699, 0.0136], ["N", 0.8349, 0.5029, 0.0137], ["N", 0.0041, 0.8367, 0.012], ["N", 0.0008, 0.3345, 0.0134], ["Ga", 0.1672, 0.6674, 0.054], ["Ga", 0.3346, 0.9997, 0.0543], ["Ga", 0.1664, 0.1668, 0.0545], ["Ga", 0.3341, 0.5004, 0.0544], ["Ga", 0.4987, 0.8335, 0.0537], ["Ga", 0.5011, 0.3327, 0.0545], ["Ga", 0.6669, 0.6666, 0.0549], ["Ga", 0.8339, 0.9999, 0.0543], ["Ga", 0.6666, 0.1665, 0.0541], ["Ga", 0.8331, 0.5, 0.0545], ["Ga", 0.0011, 0.8344, 0.0538], ["Ga", 0.9998, 0.3332, 0.0542], ["N", 0.0, 0.5, 0.0678], ["N", 0.1667, 0.8333, 0.0678], ["N", 0.0, 0.0, 0.0678], ["N", 0.1667, 0.3333, 0.0678], ["N", 0.3333, 0.6667, 0.0678], ["N", 0.3333, 0.1667, 0.0678], ["N", 0.5, 0.5, 0.0678], ["N", 0.6667, 0.8333, 0.0678], ["N", 0.5, 0.0, 0.0678], ["N", 0.6667, 0.3333, 0.0678], ["N", 0.8333, 0.6667, 0.0678], ["N", 0.8333, 0.1667, 0.0678], ["Ga", 0.0, 0.5, 0.1088], ["Ga", 0.1667, 0.8333, 0.1088], ["Ga", 0.0, 0.0, 0.1088], ["Ga", 0.1667, 0.3333, 0.1088], ["Ga", 0.3333, 0.6667, 0.1088], ["Ga", 0.3333, 0.1667, 0.1088], ["Ga", 0.5, 0.5, 0.1088], ["Ga", 0.6667, 0.8333, 0.1088], ["Ga", 0.5, 0.0, 0.1088], ["Ga", 0.6667, 0.3333, 0.1088], ["Ga", 0.8333, 0.6667, 0.1088], ["Ga", 0.8333, 0.1667, 0.1088], ["N", 0.1667, 0.6667, 0.1222], ["N", 0.3333, 1.0, 0.1222], ["N", 0.1667, 0.1667, 0.1222], ["N", 0.3333, 0.5, 0.1222], ["N", 0.5, 0.8333, 0.1222], ["N", 0.5, 0.3333, 0.1222], ["N", 0.6667, 0.6667, 0.1222], ["N", 0.8333, 1.0, 0.1222], ["N", 0.6667, 0.1667, 0.1222], ["N", 0.8333, 0.5, 0.1222], ["N", 0.0, 0.8333, 0.1222], ["N", 1.0, 0.3333, 0.1222], ["Ga", 0.1667, 0.6667, 0.1632], ["Ga", 0.3333, 1.0, 0.1632], ["Ga", 0.1667, 0.1667, 0.1632], ["Ga", 0.3333, 0.5, 0.1632], ["Ga", 0.5, 0.8333, 0.1632], ["Ga", 0.5, 0.3333, 0.1632], ["Ga", 0.6667, 0.6667, 0.1632], ["Ga", 0.8333, 1.0, 0.1632], ["Ga", 0.6667, 0.1667, 0.1632], ["Ga", 0.8333, 0.5, 0.1632], ["Ga", 0.0, 0.8333, 0.1632], ["Ga", 1.0, 0.3333, 0.1632], ["N", 0.0, 0.5, 0.1766], ["N", 0.1667, 0.8333, 0.1766], ["N", 0.0, 0.0, 0.1766], ["N", 0.1667, 0.3333, 0.1766], ["N", 0.3333, 0.6667, 0.1766], ["N", 0.3333, 0.1667, 0.1766], ["N", 0.5, 0.5, 0.1766], ["N", 0.6667, 0.8333, 0.1766], ["N", 0.5, 0.0, 0.1766], ["N", 0.6667, 0.3333, 0.1766], ["N", 0.8333, 0.6667, 0.1766], ["N", 0.8333, 0.1667, 0.1766], ["Ga", 0.0, 0.5, 0.2176], ["Ga", 0.1667, 0.8333, 0.2176], ["Ga", 0.0, 0.0, 0.2176], ["Ga", 0.1667, 0.3333, 0.2176], ["Ga", 0.3333, 0.6667, 0.2176], ["Ga", 0.3333, 0.1667, 0.2176], ["Ga", 0.5, 0.5, 0.2176], ["Ga", 0.6667, 0.8333, 0.2176], ["Ga", 0.5, 0.0, 0.2176], ["Ga", 0.6667, 0.3333, 0.2176], ["Ga", 0.8333, 0.6667, 0.2176], ["Ga", 0.8333, 0.1667, 0.2176], ["N", 0.1667, 0.6667, 0.231], ["N", 0.3333, 1.0, 0.231], ["N", 0.1667, 0.1667, 0.231], ["N", 0.3333, 0.5, 0.231], ["N", 0.5, 0.8333, 0.231], ["N", 0.5, 0.3333, 0.231], ["N", 0.6667, 0.6667, 0.231], ["N", 0.8333, 1.0, 0.231], ["N", 0.6667, 0.1667, 0.231], ["N", 0.8333, 0.5, 0.231], ["N", 0.0, 0.8333, 0.231], ["N", 1.0, 0.3333, 0.231], ["H", 0.3333, 1.0, 0.2523], ["H", 0.1667, 0.1667, 0.2523], ["H", 0.3333, 0.5, 0.2523], ["H", 0.5, 0.8333, 0.2523], ["H", 0.6667, 0.6667, 0.2523], ["H", 0.6667, 0.1667, 0.2523], ["H", 0.8333, 0.5, 0.2523], ["H", 0.0, 0.8333, 0.2523], ["H", 1.0, 0.3333, 0.2523], ["P", 0.3219, 0.0222, 0.9521], ["O", 0.7635, 0.5375, 0.7577], ["O", 0.5851, 0.689, 0.7854], ["O", 0.6325, 0.4916, 0.6672], ["P", 0.8162, 0.6598, 0.9307], ["Ta", 0.2387, 0.204, 0.7077], ["O", 0.0904, 0.6242, 0.8842], ["O", 0.586, 0.888, 0.7018], ["O", 0.6444, 0.785, 0.9633], ["P", 0.5727, 0.352, 0.6851], ["O", 0.1546, 0.4565, 0.9196], ["P", 0.6421, 0.9065, 0.9473], ["O", 0.5632, 0.049, 0.7928], ["O", 0.7295, 0.06, 0.885], ["O", 0.1307, 0.3186, 0.7717], ["O", 0.1641, 0.8329, 0.7454], ["O", 0.8319, 0.0479, 0.7516], ["O", 0.2945, 0.6175, 0.9603], ["P", 0.5351, 0.0284, 0.7633], ["O", 0.5326, 0.1206, 0.8871], ["P", 0.262, 0.3495, 0.754], ["O", 0.5142, 0.9463, 0.8514], ["O", 0.026, 0.7324, 0.8431], ["O", 0.6563, 0.6015, 0.9224], ["O", 0.0472, 0.5231, 0.8349], ["O", 0.8339, 0.1888, 0.7079], ["O", 0.2033, 0.8762, 0.9607], ["O", 0.2509, 0.2038, 0.7495], ["O", 0.0997, 0.5346, 0.7746], ["P", 0.2673, 0.4895, 0.9437], ["O", 0.7665, 0.3952, 0.7997], ["O", 0.7638, 0.6544, 0.6277], ["O", 0.1774, 0.7095, 0.6585], ["O", 0.8413, 0.6448, 0.8068], ["P", 0.0012, 0.3077, 0.6344], ["O", 0.2625, 0.7572, 0.8441], ["O", 0.9978, 0.33, 0.8766], ["O", 0.3869, 0.4938, 0.8176], ["O", 0.4633, 0.0463, 0.9613], ["O", 0.5234, 0.4646, 0.9642], ["O", 0.8734, 0.1781, 0.6229], ["O", 0.6625, 0.0103, 0.9716], ["P", 0.8129, 0.1611, 0.7418], ["O", 0.2932, 0.1494, 0.6234], ["O", 0.4802, 0.3432, 0.9164], ["P", 0.4945, 0.5475, 0.796], ["O", 0.9113, 0.78, 0.9143], ["O", 0.4124, 0.0497, 0.7515], ["O", 0.0334, 0.1444, 0.7059], ["O", 0.2607, 0.0434, 0.7121], ["O", 0.3448, 0.8738, 0.8901], ["P", 0.014, 0.3319, 0.9069], ["P", 0.6324, 0.5977, 0.6453], ["O", 0.2447, 0.3767, 0.7227], ["O", 0.6532, 0.0977, 0.6586], ["P", 0.452, 0.817, 0.7201], ["O", 0.921, 0.2023, 0.9644], ["O", 0.1369, 0.3161, 0.6246], ["O", 0.947, 0.3055, 0.8033], ["O", 0.9162, 0.3134, 0.7518], ["Ta", 0.8545, 0.3678, 0.831], ["O", 0.8331, 0.5223, 0.9235], ["O", 0.675, 0.3523, 0.7039], ["P", 0.9355, 0.1016, 0.945], ["O", 0.796, 0.9883, 0.9324], ["O", 0.4937, 0.085, 0.6208], ["O", 0.032, 0.7265, 0.6205], ["O", 0.8892, 0.3378, 0.9222], ["O", 0.9564, 0.7145, 0.6727], ["O", 0.662, 0.1415, 0.744], ["O", 0.5856, 0.4651, 0.7984], ["O", 0.9996, 0.4416, 0.6274], ["O", 0.7314, 0.3356, 0.9612], ["P", 0.5992, 0.1793, 0.6422], ["P", 0.3908, 0.8061, 0.8657], ["O", 0.3998, 0.519, 0.9269], ["Ta", 0.6374, 0.8997, 0.6613], ["P", 0.9252, 0.1544, 0.6886], ["P", 0.5144, 0.4683, 0.9323], ["O", 0.828, 0.6639, 0.9626], ["O", 0.7019, 0.1997, 0.8466], ["P", 0.0656, 0.7609, 0.6519], ["O", 0.4295, 0.3265, 0.6962], ["O", 0.6289, 0.7134, 0.6628], ["P", 0.7386, 0.5156, 0.7875], ["O", 0.5022, 0.5184, 0.6268], ["O", 0.3199, 0.0394, 0.9196], ["O", 0.5164, 0.2264, 0.6625], ["O", 0.029, 0.0084, 0.6261], ["O", 0.7918, 0.7232, 0.854], ["O", 0.531, 0.8698, 0.9271], ["O", 0.2899, 0.0543, 0.8677], ["P", 0.1675, 0.0615, 0.6416], ["O", 0.0147, 0.1959, 0.9185], ["O", 0.8373, 0.0203, 0.6724], ["P", 0.105, 0.6541, 0.8543], ["P", 0.6296, 0.0792, 0.8688], ["O", 0.8125, 0.4995, 0.8491], ["P", 0.3652, 0.0268, 0.8891], ["P", 0.0305, 0.3844, 0.7769], ["O", 0.9909, 0.5107, 0.9615], ["P", 0.8584, 0.6558, 0.8403], ["O", 0.0089, 0.0342, 0.9594], ["O", 0.2985, 0.1379, 0.9638], ["O", 0.2135, 0.3594, 0.9618], ["O", 0.4348, 0.8227, 0.6578], ["O", 0.3086, 0.8421, 0.6159], ["O", 0.6591, 0.8887, 0.6233], ["P", 0.8599, 0.429, 0.9439], ["O", 0.3022, 0.6217, 0.6252], ["O", 0.9945, 0.2835, 0.6678], ["O", 0.3702, 0.6662, 0.719], ["O", 0.1736, 0.9293, 0.6524], ["P", 0.3068, 0.7474, 0.6393], ["O", 0.3684, 0.8965, 0.7104], ["O", 0.4003, 0.4577, 0.7653], ["O", 0.4229, 0.6996, 0.8737], ["P", 0.2852, 0.9425, 0.7315], ["O", 0.1847, 0.1478, 0.6676], ["O", 0.7055, 0.3139, 0.6271], ["O", 0.5027, 0.8823, 0.7508]]}, "structure_after_r2scan": {"lattice_angstrom": [[9.567, 5.524, 0.0], [-9.567, 5.524, 0.0], [0.0, 0.0, 47.75]], "sites_fractional": [["Ga", 0.9998, 0.496, 0.5885], ["Ga", 0.1646, 0.8236, 0.5882], ["Ga", 0.0044, 0.0007, 0.587], ["Ga", 0.1668, 0.3319, 0.5859], ["Ga", 0.3311, 0.6615, 0.5863], ["Ga", 0.3319, 0.1637, 0.5863], ["Ga", 0.504, 0.5033, 0.5881], ["Ga", 0.6668, 0.8387, 0.587], ["Ga", 0.4881, 0.9949, 0.5882], ["Ga", 0.6711, 0.3283, 0.5884], ["Ga", 0.8346, 0.6702, 0.5897], ["Ga", 0.8351, 0.1645, 0.5852], ["N", 0.163, 0.6584, 0.5737], ["N", 0.3257, 0.9969, 0.5731], ["N", 0.1674, 0.1677, 0.5732], ["N", 0.3359, 0.4969, 0.5743], ["N", 0.4972, 0.8321, 0.5741], ["N", 0.5038, 0.3336, 0.5762], ["N", 0.6676, 0.6704, 0.5745], ["N", 0.8379, 0.9993, 0.5738], ["N", 0.666, 0.1611, 0.5739], ["N", 0.8341, 0.5013, 0.5763], ["N", 0.9987, 0.8324, 0.5742], ["N", 0.0008, 0.3335, 0.5726], ["Ga", 0.1657, 0.6656, 0.5331], ["Ga", 0.3321, 0.9991, 0.533], ["Ga", 0.1664, 0.1665, 0.5327], ["Ga", 0.334, 0.4997, 0.5331], ["Ga", 0.4998, 0.8339, 0.5333], ["Ga", 0.5008, 0.3336, 0.5339], ["Ga", 0.6673, 0.6676, 0.5336], ["Ga", 0.8343, 0.9997, 0.533], ["Ga", 0.6662, 0.1657, 0.5332], ["Ga", 0.834, 0.5009, 0.5342], ["Ga", 0.9997, 0.8331, 0.5336], ["Ga", 0.0003, 0.3341, 0.5325], ["N", 0.0, 0.5, 0.5198], ["N", 0.1667, 0.8333, 0.5198], ["N", 0.0, 0.0, 0.5198], ["N", 0.1667, 0.3333, 0.5198], ["N", 0.3333, 0.6667, 0.5198], ["N", 0.3333, 0.1667, 0.5198], ["N", 0.5, 0.5, 0.5198], ["N", 0.6667, 0.8333, 0.5198], ["N", 0.5, 0.0, 0.5198], ["N", 0.6667, 0.3333, 0.5198], ["N", 0.8333, 0.6667, 0.5198], ["N", 0.8333, 0.1667, 0.5198], ["Ga", 0.0, 0.5, 0.4788], ["Ga", 0.1667, 0.8333, 0.4788], ["Ga", 0.0, 0.0, 0.4788], ["Ga", 0.1667, 0.3333, 0.4788], ["Ga", 0.3333, 0.6667, 0.4788], ["Ga", 0.3333, 0.1667, 0.4788], ["Ga", 0.5, 0.5, 0.4788], ["Ga", 0.6667, 0.8333, 0.4788], ["Ga", 0.5, 0.0, 0.4788], ["Ga", 0.6667, 0.3333, 0.4788], ["Ga", 0.8333, 0.6667, 0.4788], ["Ga", 0.8333, 0.1667, 0.4788], ["N", 0.1667, 0.6667, 0.4654], ["N", 0.3333, 1.0, 0.4654], ["N", 0.1667, 0.1667, 0.4654], ["N", 0.3333, 0.5, 0.4654], ["N", 0.5, 0.8333, 0.4654], ["N", 0.5, 0.3333, 0.4654], ["N", 0.6667, 0.6667, 0.4654], ["N", 0.8333, 1.0, 0.4654], ["N", 0.6667, 0.1667, 0.4654], ["N", 0.8333, 0.5, 0.4654], ["N", 0.0, 0.8333, 0.4654], ["N", 1.0, 0.3333, 0.4654], ["Ga", 0.1667, 0.6667, 0.4244], ["Ga", 0.3333, 1.0, 0.4244], ["Ga", 0.1667, 0.1667, 0.4244], ["Ga", 0.3333, 0.5, 0.4244], ["Ga", 0.5, 0.8333, 0.4244], ["Ga", 0.5, 0.3333, 0.4244], ["Ga", 0.6667, 0.6667, 0.4244], ["Ga", 0.8333, 1.0, 0.4244], ["Ga", 0.6667, 0.1667, 0.4244], ["Ga", 0.8333, 0.5, 0.4244], ["Ga", 0.0, 0.8333, 0.4244], ["Ga", 1.0, 0.3333, 0.4244], ["N", 0.0, 0.5, 0.411], ["N", 0.1667, 0.8333, 0.411], ["N", 0.0, 0.0, 0.411], ["N", 0.1667, 0.3333, 0.411], ["N", 0.3333, 0.6667, 0.411], ["N", 0.3333, 0.1667, 0.411], ["N", 0.5, 0.5, 0.411], ["N", 0.6667, 0.8333, 0.411], ["N", 0.5, 0.0, 0.411], ["N", 0.6667, 0.3333, 0.411], ["N", 0.8333, 0.6667, 0.411], ["N", 0.8333, 0.1667, 0.411], ["Ga", 0.0, 0.5, 0.37], ["Ga", 0.1667, 0.8333, 0.37], ["Ga", 0.0, 0.0, 0.37], ["Ga", 0.1667, 0.3333, 0.37], ["Ga", 0.3333, 0.6667, 0.37], ["Ga", 0.3333, 0.1667, 0.37], ["Ga", 0.5, 0.5, 0.37], ["Ga", 0.6667, 0.8333, 0.37], ["Ga", 0.5, 0.0, 0.37], ["Ga", 0.6667, 0.3333, 0.37], ["Ga", 0.8333, 0.6667, 0.37], ["Ga", 0.8333, 0.1667, 0.37], ["N", 0.1667, 0.6667, 0.3566], ["N", 0.3333, 1.0, 0.3566], ["N", 0.1667, 0.1667, 0.3566], ["N", 0.3333, 0.5, 0.3566], ["N", 0.5, 0.8333, 0.3566], ["N", 0.5, 0.3333, 0.3566], ["N", 0.6667, 0.6667, 0.3566], ["N", 0.8333, 1.0, 0.3566], ["N", 0.6667, 0.1667, 0.3566], ["N", 0.8333, 0.5, 0.3566], ["N", 0.0, 0.8333, 0.3566], ["N", 1.0, 0.3333, 0.3566], ["H", 0.3333, 1.0, 0.3353], ["H", 0.1667, 0.1667, 0.3353], ["H", 0.3333, 0.5, 0.3353], ["H", 0.5, 0.8333, 0.3353], ["H", 0.6667, 0.6667, 0.3353], ["H", 0.6667, 0.1667, 0.3353], ["H", 0.8333, 0.5, 0.3353], ["H", 0.0, 0.8333, 0.3353], ["H", 1.0, 0.3333, 0.3353], ["Ga", 0.9972, 0.5009, 0.0008], ["Ga", 0.1713, 0.8397, 0.9994], ["Ga", 0.0019, 0.0061, 0.999], ["Ga", 0.1664, 0.3349, 0.0004], ["Ga", 0.3282, 0.6617, 0.9991], ["Ga", 0.3336, 0.1677, 0.0021], ["Ga", 0.5026, 0.5001, 0.0011], ["Ga", 0.6618, 0.83, 0.0019], ["Ga", 0.5066, 0.0038, 0.9965], ["Ga", 0.6713, 0.3362, 0.9997], ["Ga", 0.8313, 0.6692, 0.0018], ["Ga", 0.8254, 0.159, 0.9994], ["N", 0.165, 0.6685, 0.0122], ["N", 0.3365, 0.0012, 0.0143], ["N", 0.1658, 0.1697, 0.0137], ["N", 0.3347, 0.5003, 0.0134], ["N", 0.4906, 0.8288, 0.0128], ["N", 0.5036, 0.3328, 0.0135], ["N", 0.6649, 0.6652, 0.0151], ["N", 0.8337, 0.9977, 0.0136], ["N", 0.6673, 0.1701, 0.0134], ["N", 0.8333, 0.503, 0.0142], ["N", 0.0019, 0.8383, 0.0118], ["N", 0.9992, 0.3348, 0.0131], ["Ga", 0.1669, 0.6675, 0.0538], ["Ga", 0.3346, 0.9998, 0.0542], ["Ga", 0.1662, 0.167, 0.0545], ["Ga", 0.3337, 0.5005, 0.0543], ["Ga", 0.4977, 0.8333, 0.0537], ["Ga", 0.5011, 0.3331, 0.0544], ["Ga", 0.6662, 0.6664, 0.0551], ["Ga", 0.8339, 0.0002, 0.0543], ["Ga", 0.6661, 0.1666, 0.0539], ["Ga", 0.8329, 0.4997, 0.0546], ["Ga", 0.001, 0.8349, 0.0537], ["Ga", 0.9998, 0.3334, 0.054], ["N", 0.0, 0.5, 0.0678], ["N", 0.1667, 0.8333, 0.0678], ["N", 0.0, 0.0, 0.0678], ["N", 0.1667, 0.3333, 0.0678], ["N", 0.3333, 0.6667, 0.0678], ["N", 0.3333, 0.1667, 0.0678], ["N", 0.5, 0.5, 0.0678], ["N", 0.6667, 0.8333, 0.0678], ["N", 0.5, 0.0, 0.0678], ["N", 0.6667, 0.3333, 0.0678], ["N", 0.8333, 0.6667, 0.0678], ["N", 0.8333, 0.1667, 0.0678], ["Ga", 0.0, 0.5, 0.1088], ["Ga", 0.1667, 0.8333, 0.1088], ["Ga", 0.0, 0.0, 0.1088], ["Ga", 0.1667, 0.3333, 0.1088], ["Ga", 0.3333, 0.6667, 0.1088], ["Ga", 0.3333, 0.1667, 0.1088], ["Ga", 0.5, 0.5, 0.1088], ["Ga", 0.6667, 0.8333, 0.1088], ["Ga", 0.5, 0.0, 0.1088], ["Ga", 0.6667, 0.3333, 0.1088], ["Ga", 0.8333, 0.6667, 0.1088], ["Ga", 0.8333, 0.1667, 0.1088], ["N", 0.1667, 0.6667, 0.1222], ["N", 0.3333, 1.0, 0.1222], ["N", 0.1667, 0.1667, 0.1222], ["N", 0.3333, 0.5, 0.1222], ["N", 0.5, 0.8333, 0.1222], ["N", 0.5, 0.3333, 0.1222], ["N", 0.6667, 0.6667, 0.1222], ["N", 0.8333, 1.0, 0.1222], ["N", 0.6667, 0.1667, 0.1222], ["N", 0.8333, 0.5, 0.1222], ["N", 0.0, 0.8333, 0.1222], ["N", 1.0, 0.3333, 0.1222], ["Ga", 0.1667, 0.6667, 0.1632], ["Ga", 0.3333, 1.0, 0.1632], ["Ga", 0.1667, 0.1667, 0.1632], ["Ga", 0.3333, 0.5, 0.1632], ["Ga", 0.5, 0.8333, 0.1632], ["Ga", 0.5, 0.3333, 0.1632], ["Ga", 0.6667, 0.6667, 0.1632], ["Ga", 0.8333, 1.0, 0.1632], ["Ga", 0.6667, 0.1667, 0.1632], ["Ga", 0.8333, 0.5, 0.1632], ["Ga", 0.0, 0.8333, 0.1632], ["Ga", 1.0, 0.3333, 0.1632], ["N", 0.0, 0.5, 0.1766], ["N", 0.1667, 0.8333, 0.1766], ["N", 0.0, 0.0, 0.1766], ["N", 0.1667, 0.3333, 0.1766], ["N", 0.3333, 0.6667, 0.1766], ["N", 0.3333, 0.1667, 0.1766], ["N", 0.5, 0.5, 0.1766], ["N", 0.6667, 0.8333, 0.1766], ["N", 0.5, 0.0, 0.1766], ["N", 0.6667, 0.3333, 0.1766], ["N", 0.8333, 0.6667, 0.1766], ["N", 0.8333, 0.1667, 0.1766], ["Ga", 0.0, 0.5, 0.2176], ["Ga", 0.1667, 0.8333, 0.2176], ["Ga", 0.0, 0.0, 0.2176], ["Ga", 0.1667, 0.3333, 0.2176], ["Ga", 0.3333, 0.6667, 0.2176], ["Ga", 0.3333, 0.1667, 0.2176], ["Ga", 0.5, 0.5, 0.2176], ["Ga", 0.6667, 0.8333, 0.2176], ["Ga", 0.5, 0.0, 0.2176], ["Ga", 0.6667, 0.3333, 0.2176], ["Ga", 0.8333, 0.6667, 0.2176], ["Ga", 0.8333, 0.1667, 0.2176], ["N", 0.1667, 0.6667, 0.231], ["N", 0.3333, 1.0, 0.231], ["N", 0.1667, 0.1667, 0.231], ["N", 0.3333, 0.5, 0.231], ["N", 0.5, 0.8333, 0.231], ["N", 0.5, 0.3333, 0.231], ["N", 0.6667, 0.6667, 0.231], ["N", 0.8333, 1.0, 0.231], ["N", 0.6667, 0.1667, 0.231], ["N", 0.8333, 0.5, 0.231], ["N", 0.0, 0.8333, 0.231], ["N", 1.0, 0.3333, 0.231], ["H", 0.3333, 1.0, 0.2523], ["H", 0.1667, 0.1667, 0.2523], ["H", 0.3333, 0.5, 0.2523], ["H", 0.5, 0.8333, 0.2523], ["H", 0.6667, 0.6667, 0.2523], ["H", 0.6667, 0.1667, 0.2523], ["H", 0.8333, 0.5, 0.2523], ["H", 0.0, 0.8333, 0.2523], ["H", 1.0, 0.3333, 0.2523], ["P", 0.3158, 0.0241, 0.9519], ["O", 0.7407, 0.5297, 0.7662], ["O", 0.5567, 0.6483, 0.8009], ["O", 0.6538, 0.5034, 0.666], ["P", 0.8008, 0.6589, 0.9328], ["Ta", 0.2524, 0.2216, 0.708], ["O", 0.1003, 0.6302, 0.8866], ["O", 0.601, 0.901, 0.702], ["O", 0.6414, 0.7806, 0.9644], ["P", 0.5772, 0.3665, 0.685], ["O", 0.1405, 0.4527, 0.919], ["P", 0.6344, 0.8984, 0.9478], ["O", 0.5629, 0.0493, 0.7942], ["O", 0.7141, 0.0788, 0.8921], ["O", 0.1317, 0.2982, 0.7747], ["O", 0.1738, 0.8599, 0.7419], ["O", 0.8404, 0.0522, 0.7506], ["O", 0.2823, 0.6124, 0.96], ["P", 0.5447, 0.0376, 0.7643], ["O", 0.5163, 0.1315, 0.885], ["P", 0.2691, 0.3339, 0.7587], ["O", 0.5196, 0.949, 0.8544], ["O", 0.0211, 0.7318, 0.8473], ["O", 0.6435, 0.6013, 0.9229], ["O", 0.0587, 0.5339, 0.8367], ["O", 0.8458, 0.2086, 0.7096], ["O", 0.1958, 0.8792, 0.9608], ["O", 0.2494, 0.1893, 0.7492], ["O", 0.1292, 0.5285, 0.7787], ["P", 0.2541, 0.4852, 0.943], ["O", 0.7826, 0.3983, 0.8055], ["O", 0.7788, 0.6731, 0.6273], ["O", 0.1924, 0.7204, 0.659], ["O", 0.8204, 0.6344, 0.8153], ["P", 0.0067, 0.3169, 0.6347], ["O", 0.2652, 0.7702, 0.8462], ["O", 0.9789, 0.3316, 0.8759], ["O", 0.3532, 0.4244, 0.8263], ["O", 0.4562, 0.044, 0.9608], ["O", 0.5036, 0.4597, 0.964], ["O", 0.8794, 0.186, 0.6235], ["O", 0.6539, 0.0036, 0.9718], ["P", 0.8252, 0.1711, 0.7435], ["O", 0.2965, 0.1545, 0.6245], ["O", 0.4721, 0.3413, 0.9166], ["P", 0.4718, 0.5003, 0.8076], ["O", 0.9015, 0.7923, 0.9212], ["O", 0.4254, 0.0616, 0.7517], ["O", 0.0521, 0.1783, 0.7072], ["O", 0.2954, 0.0735, 0.7096], ["O", 0.3485, 0.8814, 0.8924], ["P", 0.9982, 0.332, 0.9064], ["P", 0.6484, 0.6116, 0.6454], ["O", 0.2718, 0.3882, 0.7284], ["O", 0.6615, 0.1073, 0.6592], ["P", 0.4653, 0.8304, 0.7201], ["O", 0.9053, 0.2028, 0.9634], ["O", 0.1417, 0.3227, 0.6252], ["O", 0.9606, 0.3042, 0.8075], ["O", 0.9297, 0.3174, 0.7558], ["Ta", 0.8721, 0.3674, 0.8363], ["O", 0.8264, 0.5293, 0.9232], ["O", 0.6631, 0.363, 0.7074], ["P", 0.9241, 0.1026, 0.9447], ["O", 0.7877, 0.981, 0.933], ["O", 0.4992, 0.0931, 0.6216], ["O", 0.0455, 0.7349, 0.6208], ["O", 0.8785, 0.343, 0.9218], ["O", 0.9648, 0.7117, 0.6725], ["O", 0.6761, 0.1547, 0.7467], ["O", 0.5758, 0.4307, 0.8094], ["O", 0.0067, 0.451, 0.6272], ["O", 0.7222, 0.3397, 0.9609], ["P", 0.6066, 0.188, 0.6427], ["P", 0.3916, 0.8112, 0.8681], ["O", 0.3852, 0.5134, 0.9259], ["Ta", 0.6526, 0.9127, 0.6619], ["P", 0.9366, 0.1749, 0.69], ["P", 0.5011, 0.4656, 0.9321], ["O", 0.7984, 0.6376, 0.9645], ["O", 0.705, 0.1984, 0.8485], ["P", 0.0766, 0.7664, 0.6523], ["O", 0.4324, 0.3512, 0.6919], ["O", 0.6454, 0.7256, 0.6635], ["P", 0.7265, 0.5013, 0.7959], ["O", 0.517, 0.5304, 0.6274], ["O", 0.3117, 0.0437, 0.9197], ["O", 0.5285, 0.2385, 0.6632], ["O", 0.0331, 0.0095, 0.6264], ["O", 0.7847, 0.6986, 0.8653], ["O", 0.5193, 0.8539, 0.9284], ["O", 0.2636, 0.0363, 0.8679], ["P", 0.1704, 0.0656, 0.6427], ["O", 0.9966, 0.195, 0.9173], ["O", 0.8508, 0.0379, 0.6744], ["P", 0.1105, 0.6613, 0.8567], ["P", 0.6232, 0.0885, 0.8715], ["O", 0.8224, 0.4907, 0.8556], ["P", 0.3517, 0.0265, 0.8889], ["P", 0.0457, 0.3785, 0.781], ["O", 0.9816, 0.5129, 0.9615], ["P", 0.8527, 0.6433, 0.848], ["O", 0.0065, 0.0461, 0.9595], ["O", 0.2959, 0.141, 0.9642], ["O", 0.1991, 0.3553, 0.9612], ["O", 0.4486, 0.8306, 0.6582], ["O", 0.3219, 0.8485, 0.6158], ["O", 0.6694, 0.8988, 0.6236], ["P", 0.8506, 0.4344, 0.9438], ["O", 0.3131, 0.6282, 0.6258], ["O", 0.9987, 0.3002, 0.6681], ["O", 0.3825, 0.6799, 0.7186], ["O", 0.1795, 0.9351, 0.6537], ["P", 0.3209, 0.7559, 0.6397], ["O", 0.386, 0.913, 0.7101], ["O", 0.4014, 0.4221, 0.7741], ["O", 0.4159, 0.6988, 0.8754], ["P", 0.3039, 0.9652, 0.7299], ["O", 0.1799, 0.1493, 0.6685], ["O", 0.7127, 0.3205, 0.627], ["O", 0.5151, 0.8936, 0.7508]]}, "definitions": "The barrier for holes is the channel's valence edge less the insulator's, and that for electrons is the insulator's conduction edge less the channel's. By our own rule, the glass's valence edge passes over one filled level for every 20 anions, which in oxides usually puts it 0.2 to 0.7 eV under the highest, and with nitrogen can put it further. Its conduction edge passes over up to as many empty levels that are spread over fewer than ten atoms.", "run_times": ["r²SCAN and HSE06 on the channel's crystal (4 atoms): 11 s on 16 vCPUs (Intel Xeon).", "melt, quench and vibrations of the glass with PET-MAD, 6 runs (105 atoms): 2,203 to 3,036 s each on 4 vCPUs (AMD EPYC).", "r²SCAN relaxation of the glass in the DFT code, 6 runs (105 atoms): 554 to 1,867 s each on 16 vCPUs (AMD EPYC, Intel Xeon).", "levels of the glass in the DFT code, once with HSE06 and twice with dielectric-dependent PBE0, 6 runs (105 atoms): 266 to 428 s each on 16 vCPUs (AMD EPYC).", "melt and quench of the insulator on the channel with PET-MAD, 10 runs (289 atoms): 848 to 1,522 s each on 16 vCPUs (AMD EPYC, Intel Xeon).", "r²SCAN relaxation of the stack in the DFT code, 10 runs (379 atoms): 625 to 2,402 s each on 16 vCPUs (AMD EPYC, Intel Xeon)."]}